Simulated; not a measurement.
{"molecule": "IrCp(PF3)", "what": "How (cyclopentadienyl)(trifluorophosphine)iridium ionises, takes up an electron and breaks into ions, in the gas", "formula": "C5H5F3IrP", "ligands": {"Cp": "cyclopentadienyl", "PF3": "trifluorophosphine"}, "about": "Each species is calculated as one molecule in vacuum, in its lowest form found. Molecules are chosen to fill series, and some have never been made.", "series": ["The ions of MCp(PF3), in the gas", "The ions of Ir(PF3)X, in the gas", "The ions of IrCpL (L neutral), in the gas", "Ions by the loss of Cp from MCp(PF3), in the gas", "Ions by the loss of X from Ir(PF3)X, in the gas", "Ions by the loss of Cp from IrCpL (L neutral), in the gas", "Ions by the loss of PF3 from MCp(PF3), in the gas", "Ions by the loss of PF3 from Ir(PF3)X, in the gas", "Ions by the loss of L from IrCpL (L neutral), in the gas"], "method": {"program": "PySCF 2.15.1, with density fitting. Our own code converges most of its orbitals, by direct minimisation, moves the atoms, and does some of its sums in a faster order.", "structures": "Relaxed in ωB97X-D3(BJ) and def2-TZVP (def2-SVP on C and H past 12 atoms), with core potentials beyond Kr, and with diffuse s and p functions for an anion. Differences of its forces gave the harmonic vibrations. Hirshfeld's charges and spins rest on spherical, spin-restricted Hartree–Fock atoms in their ground configurations, with fractional fillings.", "search": "A neutral's shapes, conformers and spins were searched with the learned potential OrbMol-v2, and then with DFT. Each ion was relaxed in its likely spins, first in def2-SVP, from the neutral's structure, from forms that the potential proposed and, with up to 8 atoms, from stretched and bent ones. It's the lowest form that any start reached, even if its bonds changed. Other isomers weren't searched for, and may lie lower.", "energies": "Differences of single points on those structures, with all electrons and scalar relativity (X2C), in x2c-TZVPPall with diffuse s, p and d functions (on H, x2c-TZVPall with a diffuse s). Each electronic state is the lowest found in ωB97X-D3(BJ), and the other methods start from it. Open shells are unrestricted, and so is a singlet where that was found to lower it. The main method is ωB97M-V, whose VV10 term is added after convergence, and B2GP-PLYP is a double hybrid. Each species has the spin that is lowest in ωB97M-V, unless all three other functionals put another lower. PBE0, and r²SCAN more so, tend to spread a hole or an extra electron too widely, which makes such ions too stable. An anion counts only if it holds its electron, in ωB97M-V and at its own structure, since the energy of one that doesn't depends on the basis.", "shared_terms": "Every method's value includes the same spin–orbit shift, from two-component X2C with Boettger's screening, in a split-valence basis, with 30% exact and 70% non-collinear Slater exchange, whose spin part is scaled where a transition metal's spin would otherwise change. In tests that scaling itself lowered a state by up to 0.14 eV (2% of an ionisation energy), and which states had it isn't recorded. The shift can also miss much of a degenerate level's lowering, which matters most in small radicals of heavy metals. Adiabatic values and thresholds are for 0 K, with the same unscaled zero-point energies. Vertical ones have none. An affinity is positive where the anion lies below the neutral.", "neutrals_whose_search_was_refined_in_PBE0-D3(BJ)_in_dft": ["IrCp(PF3)", "Cp", "IrCp", "PF3"]}, "checks_against_measurements": ["On 24 measured vertical ionisation energies of transition metals' compounds (d⁰ and d¹⁰ halides and oxides, metallocenes and two carbonyls), ωB97M-V is off by a mean of 0.22 eV (2.3%), which passes the limit of 5% that was set beforehand, as do its trends. It had no case like this one, so this counts as unchecked.", "On 23 measured adiabatic ionisation energies of transition metals' compounds (small oxides, carbonyls, Cp compounds and three monofluorides), ωB97M-V is off by a mean of 0.22 eV (2.9%), which passes the limit of 5% that was set beforehand, as do its trends. It had no case like this one, so this counts as unchecked.", "On 36 measured adiabatic electron affinities of transition metals' compounds (mostly oxides and carbonyls, with only two halides), ωB97M-V is off by a mean of 0.20 eV (9.8%), which passes the limit of 12% that was set beforehand, as do its trends. It had no case like this one, so this counts as unchecked.", "On 14 measured vertical detachment energies (two thirds of them of metal halides' closed-shell anions), ωB97M-V is off by a mean of 0.13 eV (2.7%), but that is too few to judge. It gave no value for 1 more. Its mean signed error is -2.0%, and its largest is 0.22 eV. Its differences between related molecules are 17% off, and 5 of the 5 that are clearly not zero have the right sign. The other methods' mean errors are PBE0-D3(BJ) 11.1% on 14, r²SCAN-D4 15.0% on 14, B2GP-PLYP-D3(BJ) 5.4% on 14, CCSD(T) 1.2% on 14.", "On 16 measured thresholds of dissociative ionisation (of halomethanes, three hydrides and three carbonyls), ωB97M-V is off by a mean of 0.25 eV (2.1%), which passes the limit of 3% that was set beforehand, as do its trends. It had no case like this one, so this counts as unchecked.", "Vertical affinities and the other thresholds have no check of their own."], "check_of_the_search": "120 of these molecules, of up to 25 atoms, were drawn at random and calculated again from other starts, with twice the search. Of 63 main-group ones, 59 kept their ionisation energies and adiabatic affinity within 0.05 eV (about 0.5% of an ionisation energy), and in 1 a value changed by over 0.2 eV or only one search found the ion. Of 57 with a transition metal, 54 kept their ionisation energies and adiabatic affinity within 0.05 eV (about 0.5% of an ionisation energy), and in none a value changed by over 0.2 eV or only one search found the ion.", "check_in_a_second_code": "Psi4 1.11 repeated ωB97M-V's single points for 56 small molecules drawn at random, from its own first guess and with no search for the electronic state. Of 99 adiabatic ionisation energies and affinities, 88 agree within 0.02 eV (about 0.2% of an ionisation energy, or 1% of an affinity), and 9 differ by over 0.1 eV. In 8 of those Psi4's total energies are the higher, as they would be if it stopped in a higher state. The median difference is 0.3 meV. ", "doubts": ["Some of these results are doubtful; see the notes after them."], "ionisation": {"vertical_ionisation_energy": {"eV": {"ωB97M-V": 7.22, "PBE0-D3(BJ)": 7.23, "r²SCAN-D4": 7.28, "B2GP-PLYP-D3(BJ)": 7.2}, "agreement": "They agree on its sign, and span 0.08 eV (1% of ωB97M-V's).", "of_which_eV": {"spin–orbit": -0.05}}, "adiabatic_ionisation_energy": {"eV": {"ωB97M-V": 6.88, "PBE0-D3(BJ)": 6.88, "r²SCAN-D4": 6.99, "B2GP-PLYP-D3(BJ)": 6.85}, "agreement": "They agree on its sign, and span 0.14 eV (2% of ωB97M-V's).", "of_which_eV": {"zero-point": 0.02, "spin–orbit": -0.01}}, "the_ion's_relaxation_from_the_neutral's_structure_in_ωB97M-V_eV": -0.4, "the_orbital_that_is_emptied_in_ωB97M-V": {"percent_on": {"Ir 5d": 33, "C 2p": 30, "Ir 6s": 25, "P 3p": 4, "beyond the free atoms' filled and partly filled shells": 6}, "rms_radius_Å": 1.9, "without_that_electron_it_is_a": "doublet"}}, "attachment": {"vertical_electron_affinity": {"eV": {"ωB97M-V": 1.33, "PBE0-D3(BJ)": 1.29, "r²SCAN-D4": 1.26, "B2GP-PLYP-D3(BJ)": 1.55}, "agreement": "They agree on its sign, and span 0.29 eV (22% of ωB97M-V's).", "of_which_eV": {"spin–orbit": 0.01}}, "adiabatic_electron_affinity": {"eV": {"ωB97M-V": 1.76, "PBE0-D3(BJ)": 1.73, "r²SCAN-D4": 1.75, "B2GP-PLYP-D3(BJ)": 1.96}, "agreement": "They agree on its sign, and span 0.23 eV (13% of ωB97M-V's).", "of_which_eV": {"zero-point": 0.07, "spin–orbit": -0.02}}, "anion's_vertical_detachment_energy": {"eV": {"ωB97M-V": 2.13, "PBE0-D3(BJ)": 2.09, "r²SCAN-D4": 2.06, "B2GP-PLYP-D3(BJ)": 2.35}, "agreement": "They agree on its sign, and span 0.29 eV (14% of ωB97M-V's).", "of_which_eV": {"spin–orbit": -0.05}}, "the_ion's_relaxation_from_the_neutral's_structure_in_ωB97M-V_eV": -0.4, "the_extra_electron's_orbital_in_the_relaxed_anion_in_ωB97M-V": {"percent_on": {"Ir 5d": 57, "C 2p": 27, "P 3p": 9, "beyond the free atoms' filled and partly filled shells": 4}, "rms_radius_Å": 1.8, "without_that_electron_it_is_a": "triplet"}}, "breaking": {"a_threshold_is": "The least energy that an electron has to bring, for two parts at rest in their lowest forms. An ion can appear later than that, since no barrier or rate of breaking is calculated, and attachment happens only at the molecule's resonances, which aren't calculated either. A negative threshold means that the step gives out energy. To break a bond into neutrals or an ion pair, an electron usually has to excite the molecule first, which can take several eV more than the energy given. Only the breaks that are listed were calculated, and another, such as one within a ligand or the loss of H2 or HX, may need less.", "breaks": [{"parts": [{"species": "Ir(PF3)", "name": "(trifluorophosphine)iridium", "spins": {"Ir(PF3)": "doublet", "Ir(PF3)⁺": "triplet", "Ir(PF3)⁻": "singlet"}, "in_ωB97M-V_eV": {"adiabatic ionisation energy": 8.2, "adiabatic electron affinity": 0.94}}, {"species": "Cp", "name": "cyclopentadienyl radical", "spins": {"Cp": "doublet", "Cp⁺": "triplet", "Cp⁻": "singlet"}, "in_ωB97M-V_eV": {"adiabatic ionisation energy": 8.32, "adiabatic electron affinity": 1.78}}], "thresholds": [{"bond dissociation energy at 0 K": "IrCp(PF3) → Ir(PF3) + Cp", "eV": {"ωB97M-V": 3.25, "PBE0-D3(BJ)": 3.29, "r²SCAN-D4": 3.29, "B2GP-PLYP-D3(BJ)": 3.31}, "agreement": "They agree on its sign, and span 0.06 eV (2% of ωB97M-V's).", "of_which_eV": {"zero-point": -0.17, "spin–orbit": -0.13}}, {"dissociative ionisation": "e⁻ + IrCp(PF3) → Ir(PF3)⁺ + Cp + 2 e⁻", "eV": {"ωB97M-V": 11.44, "PBE0-D3(BJ)": 11.52, "r²SCAN-D4": 11.59, "B2GP-PLYP-D3(BJ)": 11.76}, "agreement": "They agree on its sign, and span 0.32 eV (3% of ωB97M-V's).", "of_which_eV": {"zero-point": -0.16, "spin–orbit": -0.17}, "dissociation_energy_of_IrCp(PF3)⁺_into_these_in_ωB97M-V_eV": 4.57}, {"dissociative ionisation": "e⁻ + IrCp(PF3) → Ir(PF3) + Cp⁺ + 2 e⁻", "eV": {"ωB97M-V": 11.56, "PBE0-D3(BJ)": 11.53, "r²SCAN-D4": 11.48, "B2GP-PLYP-D3(BJ)": 11.5}, "agreement": "They agree on its sign, and span 0.08 eV (1% of ωB97M-V's).", "of_which_eV": {"zero-point": -0.09, "spin–orbit": -0.13}, "dissociation_energy_of_IrCp(PF3)⁺_into_these_in_ωB97M-V_eV": 4.69}, {"dissociative attachment": "e⁻ + IrCp(PF3) → Ir(PF3)⁻ + Cp", "eV": {"ωB97M-V": 2.31, "PBE0-D3(BJ)": 2.14, "r²SCAN-D4": 2.05, "B2GP-PLYP-D3(BJ)": 1.87}, "agreement": "They agree on its sign, and span 0.44 eV (19% of ωB97M-V's).", "of_which_eV": {"zero-point": -0.19, "spin–orbit": 0.18}, "dissociation_energy_of_IrCp(PF3)⁻_into_these_in_ωB97M-V_eV": 4.06}, {"dissociative attachment": "e⁻ + IrCp(PF3) → Ir(PF3) + Cp⁻", "eV": {"ωB97M-V": 1.46, "PBE0-D3(BJ)": 1.56, "r²SCAN-D4": 1.6, "B2GP-PLYP-D3(BJ)": 1.48}, "agreement": "They agree on its sign, and span 0.14 eV (10% of ωB97M-V's).", "of_which_eV": {"zero-point": -0.17, "spin–orbit": -0.13}, "dissociation_energy_of_IrCp(PF3)⁻_into_these_in_ωB97M-V_eV": 3.22}, {"ion pair": "e⁻ + IrCp(PF3) → Ir(PF3)⁺ + Cp⁻ + e⁻", "eV": {"ωB97M-V": 9.66, "PBE0-D3(BJ)": 9.78, "r²SCAN-D4": 9.91, "B2GP-PLYP-D3(BJ)": 9.92}, "agreement": "They agree on its sign, and span 0.26 eV (3% of ωB97M-V's).", "of_which_eV": {"zero-point": -0.15, "spin–orbit": -0.17}}]}, {"parts": [{"species": "IrCp", "name": "(cyclopentadienyl)iridium", "spins": {"IrCp": "triplet", "IrCp⁺": "doublet", "IrCp⁻": "quartet"}, "in_ωB97M-V_eV": {"adiabatic ionisation energy": 6.4, "adiabatic electron affinity": 1.08}}, {"species": "PF3", "name": "phosphorus trifluoride", "spins": {"PF3": "singlet", "PF3⁺": "doublet", "PF3⁻": "doublet"}, "in_ωB97M-V_eV": {"adiabatic ionisation energy": 11.4, "adiabatic electron affinity": -0.36}}], "thresholds": [{"bond dissociation energy at 0 K": "IrCp(PF3) → IrCp + PF3", "eV": {"ωB97M-V": 2.75, "PBE0-D3(BJ)": 2.95, "r²SCAN-D4": 3.08, "B2GP-PLYP-D3(BJ)": 3.02}, "agreement": "They agree on its sign, and span 0.33 eV (12% of ωB97M-V's).", "of_which_eV": {"zero-point": -0.11, "spin–orbit": -0.1}}, {"dissociative ionisation": "e⁻ + IrCp(PF3) → IrCp⁺ + PF3 + 2 e⁻", "eV": {"ωB97M-V": 9.15, "PBE0-D3(BJ)": 9.39, "r²SCAN-D4": 9.67, "B2GP-PLYP-D3(BJ)": 9.37}, "agreement": "They agree on its sign, and span 0.52 eV (6% of ωB97M-V's).", "of_which_eV": {"zero-point": -0.09, "spin–orbit": -0.1}, "dissociation_energy_of_IrCp(PF3)⁺_into_these_in_ωB97M-V_eV": 2.27}, {"dissociative ionisation": "e⁻ + IrCp(PF3) → IrCp + PF3⁺ + 2 e⁻", "eV": {"ωB97M-V": 14.15, "PBE0-D3(BJ)": 14.13, "r²SCAN-D4": 14.1, "B2GP-PLYP-D3(BJ)": 14.27}, "agreement": "They agree on its sign, and span 0.17 eV (1% of ωB97M-V's).", "of_which_eV": {"zero-point": -0.08, "spin–orbit": -0.1}, "dissociation_energy_of_IrCp(PF3)⁺_into_these_in_ωB97M-V_eV": 7.28}, {"dissociative attachment": "e⁻ + IrCp(PF3) → IrCp⁻ + PF3", "eV": {"ωB97M-V": 1.67, "PBE0-D3(BJ)": 1.84, "r²SCAN-D4": 1.87, "B2GP-PLYP-D3(BJ)": 1.89}, "agreement": "They agree on its sign, and span 0.22 eV (13% of ωB97M-V's).", "of_which_eV": {"zero-point": -0.13, "spin–orbit": -0.03}, "dissociation_energy_of_IrCp(PF3)⁻_into_these_in_ωB97M-V_eV": 3.43}, {"dissociative attachment": "e⁻ + IrCp(PF3) → IrCp + PF3⁻", "eV": {"ωB97M-V": 3.12, "PBE0-D3(BJ)": 3.15, "r²SCAN-D4": 3.25, "B2GP-PLYP-D3(BJ)": 3.36}, "agreement": "They agree on its sign, and span 0.24 eV (8% of ωB97M-V's).", "of_which_eV": {"zero-point": -0.19, "spin–orbit": -0.1}, "dissociation_energy_of_IrCp(PF3)⁻_into_these_in_ωB97M-V_eV": 4.87}, {"ion pair": "e⁻ + IrCp(PF3) → IrCp⁺ + PF3⁻ + e⁻", "eV": {"ωB97M-V": 9.51, "PBE0-D3(BJ)": 9.59, "r²SCAN-D4": 9.84, "B2GP-PLYP-D3(BJ)": 9.71}, "agreement": "They agree on its sign, and span 0.33 eV (3% of ωB97M-V's).", "of_which_eV": {"zero-point": -0.18, "spin–orbit": -0.1}}]}], "notes": ["In ωB97M-V the lowest dissociative ionisation here is e⁻ + IrCp(PF3) → IrCp⁺ + PF3 + 2 e⁻, at 9.15 eV. It's the lowest in the other methods too.", "In ωB97M-V the lowest dissociative attachment here is e⁻ + IrCp(PF3) → Ir(PF3) + Cp⁻, at 1.46 eV. It's the lowest in the other methods too."]}, "structures": [{"species": "IrCp(PF3)", "spin": "triplet", "⟨S²⟩_in_ωB97M-V": 2.01, "spins_relaxed": ["singlet", "triplet"], "electronic_energies_of_other_low_spins_over_this_one_eV": {"singlet": {"ωB97M-V": 0.12, "PBE0-D3(BJ)": 0.11, "r²SCAN-D4": 0.13, "B2GP-PLYP-D3(BJ)": 0.06, "note": "This is a mixture of spins (⟨S²⟩ is 0.53 in ωB97M-V), so the pure singlet's gap may differ much."}}, "in_ωB97X-D3(BJ)": {"parts": [{"part": "Ir", "count": 1, "Hirshfeld_charge_e": -0.03, "Hirshfeld_spin": 1.47}, {"part": "Cp", "count": 1, "distances_Å": {"Ir–C": [2.238, 2.261, 2.262, 2.281, 2.281]}, "Hirshfeld_charge_e": 0.05, "Hirshfeld_spin": 0.38}, {"part": "PF3", "count": 1, "distances_Å": {"Ir–P": 2.139}, "Hirshfeld_charge_e": -0.03, "Hirshfeld_spin": 0.15}], "angles_degrees": {"Cp–Ir–P": [137]}, "zero_point_energy_eV": 2.6, "atoms_Å": "Ir 0.000 0.000 0.000; C 1.403 1.674 0.659; C 0.965 0.953 1.809; C 1.419 -0.402 1.683; C 2.157 -0.504 0.456; C 2.139 0.773 -0.178; H 1.215 2.727 0.454; H 0.390 1.363 2.638; H 1.281 -1.196 2.416; H 2.648 -1.399 0.075; H 2.607 1.022 -1.129; F -1.341 -0.257 -2.947; P -1.123 0.661 -1.696; F -2.602 1.164 -1.564; F -0.553 1.907 -2.458"}}, {"species": "IrCp(PF3)⁺", "spin": "doublet", "⟨S²⟩_in_ωB97M-V": 0.76, "spins_relaxed": ["doublet", "quartet"], "starts_relaxed": {"by the learned potential": 28, "by DFT": 4}, "in_ωB97X-D3(BJ)": {"parts": [{"part": "Ir", "count": 1, "Hirshfeld_charge_e": 0.27, "Hirshfeld_spin": 0.64}, {"part": "Cp", "count": 1, "distances_Å": {"Ir–C": [2.127, 2.13, 2.242, 2.252, 2.254]}, "Hirshfeld_charge_e": 0.48, "Hirshfeld_spin": 0.27}, {"part": "PF3", "count": 1, "distances_Å": {"Ir–P": 2.211}, "Hirshfeld_charge_e": 0.25, "Hirshfeld_spin": 0.08}], "angles_degrees": {"Cp–Ir–P": [131]}, "zero_point_energy_eV": 2.619, "atoms_Å": "Ir 0.000 0.000 0.000; C 2.184 -0.367 0.407; C 1.915 0.908 -0.175; C 1.083 1.665 0.768; C 0.857 0.838 1.908; C 1.464 -0.432 1.642; H 2.770 -1.169 -0.043; H 2.322 1.289 -1.113; H 0.766 2.701 0.648; H 0.268 1.101 2.787; H 1.419 -1.301 2.300; F -1.088 0.207 -3.051; P -1.049 0.945 -1.701; F -2.532 1.330 -1.547; F -0.432 2.295 -2.122"}}, {"species": "IrCp(PF3)⁻", "spin": "doublet", "⟨S²⟩_in_ωB97M-V": 0.75, "spins_relaxed": ["doublet", "quartet"], "starts_relaxed": {"by the learned potential": 24, "by DFT": 3}, "in_ωB97X-D3(BJ)": {"parts": [{"part": "Ir", "count": 1, "Hirshfeld_charge_e": -0.19, "Hirshfeld_spin": 0.73}, {"part": "Cp", "count": 1, "distances_Å": {"Ir–C": [2.263, 2.265, 2.297, 2.316, 2.324]}, "Hirshfeld_charge_e": -0.41, "Hirshfeld_spin": 0.16}, {"part": "PF3", "count": 1, "distances_Å": {"Ir–P": 2.066}, "Hirshfeld_charge_e": -0.39, "Hirshfeld_spin": 0.12}], "angles_degrees": {"Cp–Ir–P": [153]}, "zero_point_energy_eV": 2.532, "atoms_Å": "Ir 0.000 0.000 0.000; C 1.189 0.902 1.771; C 1.120 -0.523 1.936; C 1.821 -1.158 0.863; C 2.259 -0.121 -0.021; C 1.876 1.147 0.543; H 0.795 1.652 2.456; H 0.644 -1.039 2.772; H 1.982 -2.228 0.738; H 2.827 -0.263 -0.940; H 2.102 2.126 0.120; F -0.785 -0.352 -3.134; P -1.113 0.332 -1.708; F -2.684 0.004 -1.792; F -1.268 1.784 -2.400"}}], "notes_on_the_results": {"doubts": ["The singlet of IrCp(PF3) lies too close to its triplet to be sure of its spin.", "The triplet of Ir(PF3)⁻ lies too close to its singlet to be sure of its spin."]}, "run_times": ["ωB97X-D3(BJ) relaxations of a neutral species, with its vibrations, and its single points in four functionals and with spin–orbit coupling, and its ions at that structure, its Hartree–Fock orbitals and its dipole in small fields, in PySCF (15 atoms): 2,119 s on 16 vCPUs (AMD EPYC).", "search over the ions' shapes, conformers and spins, with the learned potential OrbMol-v2, 5 runs (4 to 15 atoms): 16 to 83 s each on 4 vCPUs (AMD EPYC, Intel Xeon).", "ωB97X-D3(BJ) relaxations of a cation, with its vibrations, and its single points in four functionals and with spin–orbit coupling, in PySCF (15 atoms): 1,083 s on 16 vCPUs (Intel Xeon).", "ωB97X-D3(BJ) relaxations of an anion, with its vibrations, and its single points in four functionals and with spin–orbit coupling, in PySCF (15 atoms): 1,742 s on 16 vCPUs (AMD EPYC).", "search over shapes, conformers and spins, with the learned potential OrbMol-v2 (5 atoms): 20 s on 4 vCPUs (AMD EPYC).", "ωB97X-D3(BJ) relaxations of a neutral species, with its vibrations, and its single points in four functionals and with spin–orbit coupling, and its ions at that structure, its Hartree–Fock orbitals and its dipole in small fields, in PySCF, 2 runs (5 to 11 atoms): 839 to 1,460 s each on 8 vCPUs (AMD EPYC, Intel Xeon).", "ωB97X-D3(BJ) relaxations of a cation, with its vibrations, and its single points in four functionals and with spin–orbit coupling, in PySCF, 2 runs (5 to 11 atoms): 427 to 1,008 s each on 8 vCPUs (AMD EPYC).", "ωB97X-D3(BJ) relaxations of an anion, with its vibrations, and its single points in four functionals and with spin–orbit coupling, in PySCF, 2 runs (5 to 11 atoms): 881 to 1,280 s each on 8 vCPUs (AMD EPYC).", "ωB97X-D3(BJ) relaxations of a neutral species, with its vibrations, and its single points in four functionals and with spin–orbit coupling, and its ions at that structure, its Hartree–Fock orbitals and its dipole in small fields, in PySCF, 2 runs (4 to 10 atoms): 63 to 519 s each on 4 vCPUs (AMD EPYC).", "ωB97X-D3(BJ) relaxations of a cation, with its vibrations, and its single points in four functionals and with spin–orbit coupling, in PySCF, 2 runs (4 to 10 atoms): 135 to 537 s each on 4 vCPUs (AMD EPYC).", "ωB97X-D3(BJ) relaxations of an anion, with its vibrations, and its single points in four functionals and with spin–orbit coupling, in PySCF, 2 runs (4 to 10 atoms): 226 to 441 s each on 4 vCPUs (AMD EPYC)."]}